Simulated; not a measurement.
{"formula": "SrPt6P2", "space_group": "Pa-3", "property": "Bader charges", "method": {"name": "r²SCAN, with Bader's analysis of the density", "program": "our DFT code", "known_error": "In our tests on over 100 crystals, our DFT code's and VASP's mean charges of an element differed by 0.01 e in the median, and by about 0.3 e at most, in perchlorates, where our DFT code's match a calculation with all the electrons."}, "notes": ["A Bader charge is not an oxidation state: in a salt it's usually smaller, and in an alloy it also counts how the atoms share the space.", "Our own script averages the atoms' charges, and gives any maximum of the density on a bond between two like atoms of a non-metal or metalloid to those atoms.", "Electrons between the atoms, as in an electride, count as an atom's unless the density has a maximum there.", "The values leave out spin–orbit coupling."], "values": {"mean_charges_e": {"Sr": 1.48, "Pt": -0.33, "P": 0.24}, "mean_basin_volumes_Å3": {"Sr": 16.7, "Pt": 18.9, "P": 12.3}}, "structure": {"cell": {"a": 8.516}, "sites": [["Sr", "4a", 0, 0, 0], ["Pt", "24d", 0.0772, 0.158, 0.6562], ["P", "8c", 0.305, 0.305, 0.305]], "relaxed_in": "r²SCAN", "starting_structure": "a measured one from the Crystallography Open Database"}, "ground_state": {"method": "r²SCAN", "program": "our DFT code", "energy_above_hull_meV_per_atom": 0, "magnetic_order": "none"}, "run_times": {"this_property": ["Our DFT code, r²SCAN single point with Bader charges (36 atoms, 128 k-points): 47 s on 16 vCPUs (AMD EPYC)."]}}